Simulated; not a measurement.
{"formula": "MnC10O2N8H8", "space_group": "P-1", "property": "magnetic ordering temperature, exchange couplings and magnons", "method": {"name": "r²SCAN+rVV10 fit to collinear orders' energies, with a classical Monte Carlo", "program": "The DFT code and UppASD 6.0.2", "known_error": "On insulators in our tests, it came within a quarter of the measured ordering temperature for 8 of 17, and was mostly too high."}, "notes": ["The couplings are from the energies of collinear orders, with the relaxed crystal held. 14 runs were made, in cells of up to 58 atoms. The k-meshes have 16 to 24 points.", "The Curie–Weiss temperature is much rougher than an ordering temperature, and can have the wrong sign where couplings compete.", "A coupling's neighbours are the number of such pairs that an atom of its first site has, on average.", "With the same couplings, quantum spins S would have mean-field and Curie–Weiss temperatures (S + 1)/S times as large as these classical ones.", "For Cr, Mn, Fe and Ni, r²SCAN's couplings are about 1.2 to 2.2 times too strong (judging by Alaei et al., arXiv:2504.15764). Classical spins order too low, which partly hides that in the temperature.", "The remaining notes are on the crystal's structure and ground state.", "Without a U, the gap in r²SCAN+rVV10 of a compound with moments on an open d shell can be several times too narrow.", "r²SCAN+rVV10 can choose the wrong magnetic order, or give one to a crystal that really has none."], "caution": "Some of these results are doubtful; see the notes after them.", "structure": {"cell": {"a": 6.227, "b": 7.045, "c": 7.578, "alpha": 70.08, "beta": 81.09, "gamma": 89.63}, "sites": [["Mn", "1a", 0, 0, 0], ["C", "2i", 0.136, 0.488, 0.3414], ["C", "2i", 0.1798, 0.3936, 0.522], ["C", "2i", 0.2569, 0.8792, 0.6408], ["C", "2i", 0.2786, 0.4841, 0.1678], ["C", "2i", 0.289, 0.915, 0.3266], ["O", "2i", 0.0968, 0.3122, 0.846], ["N", "2i", 0.0483, 0.4049, 0.6781], ["N", "2i", 0.1979, 0.9095, 0.7824], ["N", "2i", 0.2563, 0.977, 0.1695], ["N", "2i", 0.3382, 0.8319, 0.4947], ["H", "2i", 0.1881, 0.4283, 0.0813], ["H", "2i", 0.4136, 0.3879, 0.2064], ["H", "2i", 0.3234, 0.3082, 0.5487], ["H", "2i", 0.342, 0.6373, 0.081]], "relaxed_in": "r²SCAN+rVV10", "starting_structure": "a measured one from the Crystallography Open Database"}, "values": {"neel_temperature_K": 23, "mean_field_temperature_K": 79, "curie_weiss_temperature_K": -79, "model_keeps_the_order": true, "magnon_bandwidth_meV": 8.2, "mean_spins_with_what_they_induce_μB": {"Mn": 5.0}, "chief_couplings": [{"pair": "Mn–Mn", "distance_Å": 7.58, "neighbours": 2, "spins": "opposed", "J_meV": -1.3}, {"pair": "Mn–Mn", "distance_Å": 8.41, "neighbours": 2, "spins": "opposed", "J_meV": -8.9}]}, "ground_state": {"method": "r²SCAN+rVV10", "program": "dft", "energy_above_hull_meV_per_atom": 371, "magnetic_order": "antiferromagnetic"}, "notes_on_the_results": {"notes": ["They are fitted to E = −Σ J e·e over pairs of unit vectors, so a positive J favours parallel spins. There are 6 couplings, out to 9.4 Å, which take in those of longer bonds. Of the couplings, 4 are too small to tell from none, and taken as none. The fit misses the energies by 0.10 meV per spin, where those energies span 20 meV per spin.", "All of one atom's couplings add up to: Mn +20.4 meV. In such a sum each counts as positive where it favours this order. In the model, parallel spins lie 20 meV per spin above this order, with the structure held.", "In the model this order is stable against every small turn, so no spiral, canting or other order lies lower.", "In one direction its order has next to no stiffness, since its layers or chains are hardly coupled or since couplings cancel, and a lone layer or chain of such spins never quite orders. So the Monte Carlo's figure is only an estimate: the temperature at which the order spreads across the finite sample that was simulated, or across one of its layers. Whether and where the real crystal orders would depend on its anisotropy and on quantum fluctuations, which are left out.", "The magnons are from linear spin-wave theory without anisotropy, and long waves travel at 9.9 km/s in the fastest direction. The long waves' speed in the slowest direction couldn't be settled. But the long waves depend too much on distant couplings for that to be given as a value.", "The remaining notes are on the crystal's structure and ground state.", "Its volume ends 7% smaller than in the measured structure from which it began. The calculation leaves out thermal and zero-point expansion."]}, "run_times": {"this_property": ["r²SCAN+rVV10 single point, 14 runs (58 atoms, spin-polarised): from 11 s (18 k-points) to 22 s (16 k-points) on 16 vCPUs (AMD EPYC), summing to 3.7 min.", "UppASD, classical Heisenberg Monte Carlo temperature scan with the model's ground state and spin waves (2 spins and 4 couplings per cell, supercells of some thousands of spins): 28 s on 16 vCPUs (AMD EPYC).", "Together these used 66 vCPU-minutes."]}}